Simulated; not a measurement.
{"formula": "Y2Au4ZnAl3", "space_group": "P-4m2", "property": "plasma frequency and Fermi velocity", "method": {"name": "r²SCAN", "program": "The DFT code and BoltzTraP2 26.3.1", "known_error": "In our tests on 28 metals, its plasma frequencies missed the measured ones by 13% in the median and were mostly too high, most of all in the magnets Fe and FeSn, at 1.7 and 2.6 times the measured."}, "notes": ["BoltzTraP2 interpolated the bands from 4464 irreducible k-points. The sums over the Fermi surface are at 300 K, without spin–orbit coupling. The plasma frequency is Drude's, unscreened. All electrons are taken to have one mean free path λ, which isn't calculated. Correlations that make electrons heavier are left out."], "structure": {"cell": {"a": 4.313, "c": 10.455}, "sites": [["Y", "2g", 0, 0.5, 0.2532], ["Au", "1a", 0, 0, 0], ["Au", "1b", 0.5, 0.5, 0], ["Au", "2g", 0, 0.5, 0.6352], ["Zn", "1c", 0.5, 0.5, 0.5], ["Al", "1d", 0, 0, 0.5], ["Al", "2g", 0, 0.5, 0.8685]], "relaxed_in": "r²SCAN", "starting_structure": "a calculated one from the Alexandria database"}, "values": {"plasma_frequency_eV": 5.1, "rms_fermi_velocity_1e5_m_per_s": 6.61, "resistivity_times_mean_free_path_1e-16_ohm_m2": 13.2, "lowest_plasma_frequency_eV": 3.87, "highest_plasma_frequency_eV": 5.62, "resistivity_times_mean_free_path_along_best_axis_1e-16_ohm_m2": 10.9, "resistivity_times_mean_free_path_along_worst_axis_1e-16_ohm_m2": 22.8}, "ground_state": {"method": "r²SCAN", "program": "dft", "energy_above_hull_meV_per_atom": 19, "magnetic_order": "none"}, "notes_on_the_results": {"notes": ["The plasma frequency is 5.62 eV in the ab plane and 3.87 along c, with a root mean square of 5.10. On their own k-mesh, these sums have 0.44 states per eV and atom at the Fermi level.", "The resistivity times λ is 10.9 × 10⁻¹⁶ Ω m² in the ab plane and 22.8 along c, with a harmonic mean of 13.2."]}, "run_times": {"this_property": ["r²SCAN single point with band energies (10 atoms, 256 k-points, bands at 50 k-points): 23 s on 4 vCPUs (AMD EPYC).", "r²SCAN single point with band energies, 14 runs (10 atoms, 256 k-points): from 12 s (bands at 115 k-points) to 42 s (bands at 320 k-points) on 16 vCPUs (AMD EPYC), summing to 6.7 min.", "BoltzTraP2, band interpolation and Boltzmann transport, 5 runs (10 atoms, 7 bands): from 9 s (50 irreducible k-points) to 34 s (1,672 irreducible k-points) on 4 vCPUs (AMD EPYC), summing to 77 s.", "BoltzTraP2, band interpolation and Boltzmann transport (10 atoms, 7 bands, 4,464 irreducible k-points): 86 s on 32 vCPUs (AMD EPYC).", "Together these used 2.7 vCPU-hours."]}}